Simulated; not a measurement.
{"formula": "Nb2VRu", "space_group": "P4/mmm", "property": "Bader charges", "method": {"name": "r²SCAN, with Bader's analysis of the density", "program": "our DFT code", "known_error": "In our tests on over 100 crystals, our DFT code's and VASP's mean charges of an element differed by 0.01 e in the median, and by about 0.3 e at most, in perchlorates, where our DFT code's match a calculation with all the electrons."}, "notes": ["A Bader charge is not an oxidation state: in a salt it's usually smaller, and in an alloy it also counts how the atoms share the space.", "Our own script averages the atoms' charges, and gives any maximum of the density on a bond between two like atoms of a non-metal or metalloid to those atoms.", "Electrons between the atoms, as in an electride, count as an atom's unless the density has a maximum there."], "values": {"mean_charges_e": {"Nb": 0.58, "V": 0.34, "Ru": -1.49}, "mean_basin_volumes_Å3": {"Nb": 15.2, "V": 12.4, "Ru": 19.6}}, "structure": {"cell": {"a": 4.458, "c": 3.144}, "sites": [["Nb", "2e", 0, 0.5, 0.5], ["V", "1a", 0, 0, 0], ["Ru", "1c", 0.5, 0.5, 0]], "relaxed_in": "r²SCAN", "starting_structure": "a calculated one from the Alexandria database"}, "ground_state": {"method": "r²SCAN", "program": "our DFT code", "energy_above_hull_meV_per_atom": 27, "magnetic_order": "none"}, "run_times": {"this_property": ["Our DFT code, r²SCAN single point with Bader charges (4 atoms, 3,456 k-points): 30 s on 4 vCPUs (AMD EPYC)."]}}